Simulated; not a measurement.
{"material": "amorphous C₈₆H₁₄ at 3.024 g/cm³", "family": "covalent amorphous films", "design": {"base": "C", "second": "H", "second_percent": 14, "third": null, "third_percent": 0, "fourth": null, "fourth_percent": 0, "packing": 95}, "nominal_atomic_percent": {"C": 86.0, "H": 14.0}, "method": "One cell of this glass, which learned potentials quenched from the melt and DFT then relaxed. One cell's values scatter about the glass's. Springs hindered gas molecules from forming while it was hot, and where there is Si they also hinder any O from bonding to C or H. The density is an input. So fast a quench leaves far more dangling bonds than a real film has, and the composition may really crystallise or unmix. VASP then calculated the cells in r²SCAN+rVV10 at one k-point, without spin. A cell counts as relaxed if no force is over 0.15 eV/Å. A learned potential proposes how the ions follow a strain or a field, and directions in which it slides are pinned. That can leave one cell's modulus a fifth too high. The moduli are Voigt's averages, an upper bound. Neighbours are counted within 0.4 Å of the sum of their covalent radii but not across four-membered rings, and their means are over the atoms other than hydrogen. The mean bond length averages each kind of bond's median, and leaves out bonds to hydrogen. The formation energy is from the elements' crystals and molecules, whose runs had their own cutoff and k-meshes, with no correction. The electrons' responses are plain r²SCAN's. The spectrum is of independent electrons on a finer mesh, with the empty bands raised by HSE06's shift. The index is at 633 nm, from ε∞ in a finite field, with that spectrum's dispersion. A defect's absorption can pull a cell's index below √ε∞.", "check_against_measurements": {"summary": "Against measurements on deposited films, at their measured densities, this method's mean error, and its root-mean-square error in a change, were: Young's modulus 15% high and 31% (9 cases, and 4 with no value); index 31% high and 76% (10 cases, and 7 with no value); dielectric constant κ 4% low and 23% (13 cases, and 1 with no value). Over amorphous materials of all sorts, they were 1% high and 2% for 50 bond lengths, and 1% high and 13% for 53 coordination numbers. The index did no better than predicting no change. No formation energy or thermal conductivity was compared.", "properties": {"Young's modulus": {"bar": "missed, with an error in a change of 31%, against a bar of 22% and 143% for predicting no change", "least_change_taken_as_resolved": "37%"}, "dielectric constant κ": {"bar": "missed, with an error in a change of 23%, against a bar of 15% and 40% for predicting no change", "least_change_taken_as_resolved": "27%"}, "mean bond length": {"bar": "missed, with an error in a change of 2.7% among films, against a bar of 2% and 22% for predicting no change", "least_change_taken_as_resolved": "4%"}, "mean coordination number": {"bar": "missed, with an error in a change of 13% (15% among films), against a bar of 10% and 69% for predicting no change", "least_change_taken_as_resolved": "17%"}}, "failed": {"refractive index": "an error in a change of 76%, against a bar of 3.5% and 18% for predicting no change"}}, "atoms_in_the_cell": {"C": 98, "H": 16}, "density_g_per_cm3": 3.024, "youngs_modulus_gpa": 657.355, "mean_coordination": 3.776, "mean_bond_length_angstrom": 1.523, "formation_energy_ev_per_atom": 0.572, "pressure_gpa": 17.323, "bulk_modulus_gpa": 353.32, "shear_modulus_gpa": 276.219, "hse06_gap_between_levels_at_gamma_ev": 0.599, "failures": ["It gave no response to a field. Its gap in r²SCAN is under 0.25 eV, which is too narrow for a finite field."], "structure_from_the_learned_potential": {"cubic_cell_side_angstrom": 8.685, "positions_angstrom": {"C": [[4.78, 1.408, 0.265], [6.058, 5.232, 1.392], [3.652, 5.735, 1.639], [3.68, 2.004, 4.054], [2.728, 2.71, 4.934], [0.802, 4.707, 6.544], [5.641, 0.422, 6.827], [8.533, 2.369, 2.74], [6.47, 1.507, 2.791], [5.572, 3.738, 3.955], [0.208, 6.12, 6.461], [7.785, 0.083, 8.151], [0.183, 7.733, 4.402], [0.775, 6.564, 5.183], [2.404, 6.617, 5.492], [3.74, 5.012, 2.938], [6.14, 2.337, 4.015], [1.34, 5.484, 3.115], [6.563, 3.001, 8.074], [0.145, 8.542, 2.082], [1.325, 2.224, 3.054], [5.352, 6.573, 7.864], [5.108, 5.968, 4.932], [2.9, 5.086, 5.74], [7.434, 5.081, 2.153], [3.037, 0.288, 2.002], [1.085, 4.31, 0.929], [3.022, 2.314, 6.301], [0.349, 5.3, 4.212], [4.563, 3.767, 0.295], [7.52, 2.797, 7.178], [2.419, 4.181, 4.731], [2.586, 0.853, 6.398], [2.002, 0.711, 3.077], [7.747, 3.523, 1.894], [4.332, 5.241, 6.096], [1.244, 2.557, 4.588], [6.4, 2.739, 1.673], [1.993, 6.908, 3.09], [5.045, 4.079, 6.638], [6.461, 7.041, 6.628], [8.364, 6.15, 0.004], [4.102, 1.284, 1.649], [4.936, 1.427, 4.461], [5.487, 0.351, 3.419], [2.514, 2.521, 8.609], [1.377, 1.475, 0.313], [5.09, 7.741, 8.684], [7.645, 1.222, 0.511], [2.36, 3.655, 0.941], [6.108, 5.398, 8.545], [2.226, 4.569, 6.995], [6.295, 4.992, 4.481], [7.568, 7.181, 3.611], [0.555, 6.81, 7.761], [3.256, 7.279, 6.627], [3.763, 2.525, 2.682], [7.506, 5.588, 3.671], [5.08, 7.69, 1.319], [5.396, 3.839, 1.561], [1.094, 8.193, 3.247], [4.439, 2.619, 6.732], [0.896, 4.11, 5.044], [7.328, 3.332, 5.925], [6.785, 4.6, 5.807], [2.376, 6.645, 1.673], [3.429, 4.695, 0.544], [3.01, 6.883, 4.133], [6.769, 2.156, 5.314], [2.395, 3.167, 2.428], [2.942, 5.408, 8.026], [1.101, 8.669, 0.727], [6.366, 1.993, 0.407], [1.079, 5.608, 1.659], [4.042, 6.187, 7.233], [7.886, 7.402, 2.109], [4.655, 0.212, 7.933], [6.368, 8.02, 4.251], [2.159, 3.059, 7.233], [5.414, 1.57, 5.985], [5.097, 6.327, 1.817], [7.403, 5.551, 8.031], [4.651, 3.819, 2.794], [4.071, 2.499, 8.348], [4.547, 0.013, 2.299], [7.892, 1.107, 2.175], [8.385, 6.122, 1.466], [0.191, 2.102, 0.377], [5.588, 4.13, 7.998], [7.377, 5.791, 6.609], [5.702, 7.274, 5.373], [2.435, 4.466, 3.293], [0.048, 3.46, 0.816], [6.882, 8.4, 7.141], [2.404, 8.009, 1.016], [4.07, 6.091, 3.921], [3.417, 8.542, 7.057], [0.32, 8.113, 8.267]], "H": [[8.594, 8.53, 5.088], [2.917, 7.986, 0.079], [7.493, 1.352, 5.389], [6.941, 0.053, 4.804], [2.382, 0.45, 5.413], [6.983, 7.665, 1.568], [2.807, 0.926, 3.927], [1.157, 2.748, 7.014], [8.082, 1.881, 7.188], [4.859, 3.654, 4.767], [1.595, 0.847, 6.871], [5.225, 6.473, 2.885], [0.201, 4.17, 7.239], [0.689, 1.766, 5.086], [2.193, 6.165, 8.301], [8.117, 2.488, 3.723]]}}, "structure_relaxed_by_dft": {"cubic_cell_side_angstrom": 8.685, "positions_angstrom": {"C": [[4.805, 1.41, 0.234], [6.062, 5.236, 1.404], [3.652, 5.744, 1.647], [3.715, 2.048, 4.048], [2.737, 2.706, 4.93], [0.793, 4.695, 6.549], [5.65, 0.358, 6.735], [8.533, 2.375, 2.736], [6.483, 1.492, 2.778], [5.562, 3.748, 3.957], [0.152, 6.095, 6.44], [7.823, 0.113, 8.105], [0.176, 7.722, 4.407], [0.758, 6.546, 5.18], [2.392, 6.609, 5.501], [3.735, 5.031, 2.941], [6.155, 2.341, 4.01], [1.333, 5.482, 3.125], [6.589, 3.02, 8.065], [0.134, 8.534, 2.088], [1.332, 2.221, 3.058], [5.363, 6.58, 7.852], [5.077, 5.998, 4.938], [2.902, 5.089, 5.749], [7.43, 5.073, 2.172], [3.045, 0.272, 2.015], [1.081, 4.313, 0.912], [3.032, 2.321, 6.294], [0.336, 5.286, 4.225], [4.571, 3.782, 0.287], [7.529, 2.789, 7.151], [2.421, 4.18, 4.736], [2.563, 0.864, 6.422], [2.014, 0.695, 3.109], [7.75, 3.51, 1.895], [4.328, 5.274, 6.101], [1.249, 2.545, 4.58], [6.392, 2.725, 1.664], [1.971, 6.901, 3.104], [5.148, 4.125, 6.6], [6.446, 7.001, 6.661], [8.388, 6.069, 0.028], [4.108, 1.284, 1.63], [4.936, 1.415, 4.45], [5.503, 0.355, 3.4], [2.534, 2.537, 8.601], [1.385, 1.47, 0.329], [5.111, 7.754, 8.665], [7.653, 1.219, 0.489], [2.364, 3.654, 0.942], [6.112, 5.419, 8.567], [2.218, 4.583, 6.999], [6.273, 5.0, 4.494], [7.562, 7.169, 3.613], [0.411, 6.818, 7.76], [3.197, 7.282, 6.666], [3.754, 2.528, 2.672], [7.496, 5.578, 3.693], [5.079, 7.699, 1.296], [5.389, 3.838, 1.557], [1.07, 8.181, 3.242], [4.477, 2.619, 6.71], [0.894, 4.081, 5.046], [7.409, 3.327, 5.881], [6.652, 4.544, 5.86], [2.367, 6.638, 1.684], [3.429, 4.699, 0.549], [2.992, 6.934, 4.151], [6.804, 2.149, 5.301], [2.388, 3.174, 2.425], [2.925, 5.426, 8.041], [1.1, 8.661, 0.741], [6.371, 1.992, 0.388], [1.08, 5.595, 1.677], [4.026, 6.193, 7.251], [7.877, 7.393, 2.107], [4.667, 0.203, 7.885], [6.386, 8.026, 4.246], [2.17, 3.069, 7.229], [5.43, 1.582, 5.955], [5.097, 6.339, 1.818], [7.404, 5.513, 8.033], [4.646, 3.83, 2.797], [4.093, 2.51, 8.324], [4.551, 0.023, 2.281], [7.903, 1.096, 2.17], [8.382, 6.105, 1.486], [0.199, 2.107, 0.373], [5.6, 4.151, 8.005], [7.34, 5.748, 6.607], [5.713, 7.31, 5.393], [2.432, 4.468, 3.298], [0.037, 3.471, 0.785], [6.916, 8.38, 7.099], [2.409, 8.005, 1.03], [4.043, 6.108, 3.929], [3.387, 8.543, 7.065], [0.351, 8.158, 8.244]], "H": [[8.595, 8.511, 5.112], [2.929, 7.99, 0.097], [7.508, 1.324, 5.364], [6.963, 0.069, 4.778], [2.341, 0.438, 5.448], [6.976, 7.653, 1.562], [2.651, 0.728, 3.999], [1.164, 2.747, 7.019], [8.087, 1.865, 7.178], [4.859, 3.656, 4.771], [1.577, 0.874, 6.909], [5.266, 6.507, 2.877], [0.191, 4.158, 7.247], [0.696, 1.746, 5.077], [2.209, 6.171, 8.369], [8.119, 2.476, 3.726]]}}, "run_times": ["melt and quenches on learned NEPs in LAMMPS, and an anneal on PET-MAD-S 1.6, 6 runs (113 to 114 atoms): 8,054 to 8,229 s each on 4 vCPUs (AMD EPYC).", "r²SCAN+rVV10 relaxation in VASP, 5 runs (113 to 114 atoms): 273 to 507 s each on 16 vCPUs (AMD EPYC, Intel Xeon).", "a step, with no result, 4 runs: 45 to 1,068 s each on 16 vCPUs (AMD EPYC, Intel Xeon).", "r²SCAN+rVV10 elastic constants in VASP, 5 runs (113 to 114 atoms): 437 to 1,024 s each on 16 vCPUs (AMD EPYC, Intel Xeon).", "HSE06 levels in VASP, 4 runs (113 to 114 atoms): 54 to 363 s each on 16 vCPUs (AMD EPYC, Intel Xeon).", "r²SCAN optical spectrum in VASP, 4 runs (113 to 114 atoms): 234 to 343 s each on 16 vCPUs (AMD EPYC, Intel Xeon)."]}